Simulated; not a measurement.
{"formula": "KLiPtCl6", "space_group": "P312", "property": "relaxed structure and formation energy", "method": {"name": "r²SCAN+rVV10", "program": "dft"}, "notes": ["A learned potential took the relaxation's first steps, and DFT finished it. No distortion of lower symmetry was looked for, except any that an order of spins or orbitals brings, so the crystal may be unstable against one.", "The values with spin–orbit coupling rest on a further run, with no atom moved. All the others leave it out.", "The hull is built from a list of measured and predicted phases of these elements, in the same method. Most of those were relaxed by a learned potential and then loosely by DFT, which in a few left the potential's cell as it was.", "In our tests the cohesive energies of 22 transition metals missed by 0.4 eV per atom on average, and a compound carries its elements' errors in proportion.", "The formation energy is relative to bcc K, bcc Li, fcc Pt and Cl₂ molecules.", "Our list of phases has no other structure of this formula, so none was compared.", "In our tests on compounds of Rh, Ir, Pd, Pt or Au with oxygen or a halogen, the gap in r²SCAN+rVV10 was typically 30 to 50% narrower than HSE06's, which may itself be too wide.", "With spin–orbit coupling a gap in r²SCAN+rVV10 is usually too narrow, so it needn't be nearer the real one than the gap without."], "structure": {"cell": {"a": 6.288, "c": 6.82}, "sites": [["K", "1a", 0, 0, 0], ["Li", "1d", "1/3", "2/3", 0.5], ["Pt", "1f", "2/3", "1/3", 0.5], ["Cl", "6l", 0.3736, 0.0224, 0.6976]], "relaxed_in": "r²SCAN+rVV10", "before_relaxation": {"source": "a calculated one from the Alexandria database", "space_group": "P312", "cell": {"a": 6.454, "c": 6.977}, "sites": [["K", "1a", 0, 0, 0], ["Li", "1d", "1/3", "2/3", 0.5], ["Pt", "1f", "2/3", "1/3", 0.5], ["Cl", "6l", 0.3789, 0.0262, 0.6941]]}}, "values": {"formation_energy_eV_per_atom": -1.384, "energy_above_hull_meV_per_atom": 60, "cohesive_energy_eV_per_atom": 3.22, "band_gap_eV": 2.35, "gap_is_direct": false, "least_direct_gap_eV": 2.39, "density_g_per_cm3": 3.23, "volume_Å3_per_atom": 25.95, "magnetic_order": "none", "formation_energy_with_spin_orbit_eV_per_atom": -1.39, "band_gap_with_spin_orbit_eV": 2.21, "least_direct_gap_with_spin_orbit_eV": 2.24, "dimensions_of_bonding": 3, "is_polar": false, "nearest_neighbours_Å": {"Pt–Cl": 2.33, "Li–Cl": 2.51, "K–Cl": 3.08}, "neighbours": {"K": "6 Cl at 3.08 Å [KCl₆ octahedron, angles 80 to 103°]", "Li": "6 Cl at 2.51 Å [LiCl₆ octahedron, angles 79 to 94°]", "Pt": "6 Cl at 2.33 Å [PtCl₆ octahedron, angles 87 to 94°]", "Cl": "1 Pt at 2.33 Å, 1 Li at 2.51 Å and 1 K at 3.08 Å"}, "shortest_distances_of_other_pairs_Å": {"Li–Pt": 3.63}, "lowest_mixture_of_other_formulas": [{"formula": "K2PtCl6", "space_group": "Fm-3m", "share_of_atoms": 0.5, "formation_energy_eV_per_atom": -1.519, "structure_is_from": "the Materials Project"}, {"formula": "Li2PtCl6", "space_group": "R-3", "share_of_atoms": 0.5, "formation_energy_eV_per_atom": -1.368, "structure_is_from": "our own calculations"}], "energy_above_that_mixture_meV_per_atom": 60}, "notes_on_the_results": {"notes": ["Through its 6 Cl, Li shares edges with 3 Pt. Through its 6 Cl, Pt shares edges with 3 Li. That count leaves out K.", "No moments survive from a start with parallel spins.", "The band gap is indirect, from M to a point near k = (0.67, −0.33, 0.31). The least direct gap lies at a point near k = (0.67, −0.33, 0.17). Here k is in the reciprocal axes of the conventional cell."], "on_the_method": {"known_error": "On compounds with a large volume per atom in our tests, it missed measured formation enthalpies by 0.06 eV per atom and volumes by 1.7% on average. Its competing phases and elements may have used any of our builds. Put on one zero, their energies agreed within 0.13 meV per atom in nine of ten, but about one magnetic run in fifty ended in another state."}}, "run_times": {"relaxation_and_ground_state": ["The learned potential PET-MAD, first guess at the structure, which DFT may not use (9 atoms): 9 s on 4 vCPUs (AMD EPYC).", "r²SCAN+rVV10 single point, 3 runs (9 atoms): from 8 s (48 k-points) to 16 s (192 k-points) on 4 vCPUs, summing to 34 s.", "r²SCAN+rVV10 relaxation (9 atoms, 4×4×4 k-mesh, 6 steps): 11 s on 4 vCPUs (AMD EPYC).", "r²SCAN+rVV10 single point with band energies, 2 runs (9 atoms, 4×4×4 k-mesh): 11 s (bands at 12 k-points) and 19 s (bands at 55 k-points) on 4 vCPUs (Intel Xeon).", "r²SCAN+rVV10 single point with band energies (9 atoms, 4×4×4 k-mesh, bands at 73 k-points): 9 s on 16 vCPUs (Intel Xeon).", "r²SCAN+rVV10+SOC single point with band energies, 2 runs (9 atoms, 48 k-points): 9 s (with a search for the band edges over many further k-points) and 13 s (bands at 11 k-points) on 16 vCPUs (Intel Xeon).", "Together these used 14 vCPU-minutes."]}}